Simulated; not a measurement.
{"formula": "Zr3CoRu2", "space_group": "P4/mmm", "property": "vacancy", "of": {"defect": "Ru vacancy", "charge": 0}, "method": {"name": "r²SCAN supercell, relaxed in a fixed cell", "program": "dft", "known_error": "In 25 pure metals the vacancy's energy was 0.3 eV from the measured one on average and up to 1.1 eV off; no alloy or metallic compound was checked, and of magnetic compounds only two oxides, whose O vacancies were 0.3 and 0.9 eV too high."}, "notes": ["It is in a ferromagnetic supercell of 54 atoms that repeats every 9.7 Å.", "In the compound the chemical potential of Ru is at most its element's, and wherever it is lower, the vacancy costs less by as much.", "The remaining notes are on the crystal's structure and ground state.", "r²SCAN puts the magnetic metals Cr, Fe and Co too low in energy beside many of their compounds, so one that has been made can seem unstable, most of all where that element is among its competing phases.", "r²SCAN can give a metal moments that are too large, or that the real one lacks, and can choose the wrong order."], "values": {"formation_energy_with_its_atom_put_in_its_element_eV": 2.22, "the_same_with_no_atom_moved_eV": 2.32, "element_as": "hcp Ru (space group P6_3/mmc)", "change_of_net_moment_muB": -0.7}, "structure": {"cell": {"a": 3.239, "c": 9.767}, "sites": [["Zr", "1a", 0, 0, 0], ["Zr", "2g", 0, 0, 0.3362], ["Co", "1d", 0.5, 0.5, 0.5], ["Ru", "2h", 0.5, 0.5, 0.1673]], "relaxed_in": "r²SCAN", "starting_structure": "a calculated one from the Alexandria database"}, "ground_state": {"method": "r²SCAN", "program": "dft", "energy_above_hull_meV_per_atom": 9, "magnetic_order": "ferromagnetic"}, "notes_on_the_results": {"notes": ["Relaxing moves the nearest atoms: 8 Zr by 0.04 Å inwards; 5 Ru by 0.01 Å outwards on average; 1 Co by 0.02 Å outwards.", "A learned potential (PET-OMat) gave DFT its first guess, and found no other low minimum by pushing the atoms around this vacancy."]}, "run_times": {"this_property": ["The learned potential PET-OMat, relaxations of a supercell with a vacancy (53 atoms, 1 defect position): 25 s on 16 vCPUs (AMD EPYC).", "r²SCAN relaxation in a fixed cell, 2 runs (3×3×3 k-mesh, spin-polarised): 79 s (54 atoms, 4 steps) and 84 s (53 atoms, 5 steps) on 16 vCPUs (Intel Xeon).", "r²SCAN single point, 2 runs (6 atoms, spin-polarised): 13 s (243 k-points) and 63 s (1,350 k-points) on 4 vCPUs (Intel Xeon).", "r²SCAN single point, 2 runs (53 atoms, spin-polarised): 75 s (3×3×3 k-mesh) and 4.1 min (150 k-points) on 16 vCPUs (Intel Xeon).", "Together these used 2.3 vCPU-hours.", "Its runs, timed or not, include those on the perfect crystal, but not any shared ones behind its element's energy."]}}